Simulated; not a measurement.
{"formula": "Mn3(PO4)2", "space_group": "P2_1/c", "property": "dielectric response", "method": {"name": "r²SCAN+U (U = 1.7 eV on Mn) finite displacements for the vibrations and the Born charges, by forces and Berry phases, and HSE06 perturbation theory for the electronic permittivity, at 0 K, in its magnetic order", "program": "dft", "known_error": "In our tests of this method on magnetic insulators in which HSE06 gave a value, most of them with a U, the electronic permittivity was typically 5% from the measured one (12 crystals, whose mean errors reached 10%), and the static one typically 7% (15, many measured at room temperature, whose mean errors reached 21%)."}, "notes": ["Perturbation theory here doesn't take r²SCAN with spin, so the electronic permittivity is HSE06's, on the same structure.", "The indices and the reflectance, at normal incidence, hold well below the gap and above the vibrations, and the polarisability is by Clausius and Mossotti's relation. A single permittivity is a mean over directions, and the single index and the reflectance follow from the mean electronic permittivity. The principal indices are listed lowest first, and the birefringence is their spread.", "Tensors have x along a and y in the plane of a and b, and a Born tensor is that of the atom at its site's listed position, with a row for each direction of the field. An element's sites are numbered in the structure's order.", "The listed frequencies are harmonic, at Γ and transverse, with each degenerate set given once. Stability away from Γ wasn't calculated.", "The remaining notes are on the crystal's structure and ground state.", "In our tests on oxides of divalent Mn or Ni, the gap in r²SCAN with a U was mostly too narrow, by up to 1.8 eV.", "r²SCAN+U can choose the wrong magnetic order, or give one to a crystal that really has none."], "caution": "The crystal's structure or ground state is in some doubt; see the notes after the results.", "structure": {"cell": {"a": 5.254, "b": 6.685, "c": 9.979, "beta": 116.33}, "sites": [["Mn", "2a", 0, 0, 0], ["Mn", "4e", 0.2848, 0.1574, 0.3732], ["P", "4e", 0.3438, 0.6665, 0.3067], ["O", "4e", 0.1319, 0.7089, 0.1434], ["O", "4e", 0.2371, 0.0151, 0.8626], ["O", "4e", 0.3573, 0.1281, 0.1829], ["O", "4e", 0.3679, 0.6562, 0.9108]], "relaxed_in": "r²SCAN+U (U = 1.7 eV on Mn)", "starting_structure": "a measured one from the Crystallography Open Database"}, "values": {"static_permittivity": 10.2, "electronic_permittivity": 2.91, "ionic_permittivity": 7.32, "refractive_index": 1.71, "principal_refractive_indices": [1.698, 1.699, 1.719], "birefringence": 0.021, "reflectance_below_the_gap": 0.068, "electronic_polarisability_Å3_per_formula_unit": 14.6, "static_permittivity_tensor": [[8.31, 0, 1.38], [0, 10.5, 0], [1.38, 0, 11.9]], "electronic_permittivity_tensor": [[2.92, 0, 0.04], [0, 2.89, 0], [0.04, 0, 2.92]], "born_charges_e": [{"site": "Mn1", "mean": 2.51, "tensor": [[2.6, 0.28, 0.09], [0.05, 2.13, 0.01], [-0.07, -0.38, 2.78]]}, {"site": "Mn2", "mean": 2.38, "tensor": [[2.28, -0.19, -0.05], [-0.18, 2.59, 0.03], [0.18, 0, 2.27]]}, {"site": "P", "mean": 3.51, "tensor": [[3.63, 0.2, 0.24], [-0.02, 3.5, -0.14], [-0.04, 0.1, 3.41]]}, {"site": "O1", "mean": -1.74, "tensor": [[-1.72, -0.03, -0.45], [0.06, -1.38, 0.51], [-0.39, 0.39, -2.12]]}, {"site": "O2", "mean": -1.82, "tensor": [[-1.78, 0.44, 0.29], [0.47, -2.28, -0.45], [0.28, -0.3, -1.41]]}, {"site": "O3", "mean": -1.8, "tensor": [[-2.6, -0.29, -0.03], [-0.36, -1.2, -0.22], [0.09, -0.11, -1.6]]}, {"site": "O4", "mean": -1.78, "tensor": [[-1.11, -0.14, -0.06], [-0.21, -2.29, 0.46], [-0.08, 0.45, -1.95]]}], "infrared_active_frequencies_cm-1": [56, 86, 93, 102, 116, 142, 157, 157, 166, 195, 196, 214, 226, 238, 253, 260, 263, 293, 298, 330, 332, 409, 421, 474, 504, 544, 563, 570, 581, 591, 614, 942, 949, 985, 997, 1006, 1012, 1033, 1048], "permittivity_that_each_adds": [1.37, 0.15, 0.19, 0.19, 0.68, 0.7, 0.2, 0.05, 0.02, 0.25, 0.11, 0.07, 0.64, 0.78, 0.09, 0.12, 0.26, 0.24, 0.03, 0.26, 0.0, 0.0, 0.02, 0.0, 0.01, 0.08, 0.08, 0.03, 0.0, 0.12, 0.02, 0.0, 0.0, 0.17, 0.08, 0.02, 0.18, 0.02, 0.1], "other_optical_frequencies_cm-1": [90, 96, 124, 130, 133, 144, 192, 202, 202, 210, 240, 241, 254, 259, 280, 290, 341, 342, 422, 424, 458, 468, 545, 569, 572, 574, 599, 612, 946, 954, 1000, 1008, 1008, 1033, 1050, 1121], "highest_polar_longitudinal_frequency_cm-1": 1128}, "ground_state": {"method": "r²SCAN+U", "program": "dft", "energy_above_hull_meV_per_atom": 0, "magnetic_order": "ferrimagnetic", "kind_of_order_is_decided_in_this_method": false}, "notes_on_the_results": {"notes": ["Of the 7.32 that the ions add to the mean permittivity, 1.37 comes from the vibration at 56 cm⁻¹ (kinetic energy 49% O and 46% Mn), 0.78 from that at 238 cm⁻¹ (44% O, 41% Mn and 15% P) and 0.70 from that at 142 cm⁻¹ (62% O and 36% Mn). The polar vibrations' mean frequency, weighted by what each adds and taken over inverse squares, is 106 cm⁻¹.", "The lowest optical vibration's kinetic energy is 49% O and 46% Mn, and the highest one's 57% O and 43% P.", "The structure's symmetry forbids piezoelectricity.", "For comparison, the crystal was relaxed again and calculated wholly in PBEsol, with a U of 3.9 eV on Mn. Its volume there is 0.5% larger. That gives a mean electronic permittivity of 3.18 and a static one of 11.1, with the lowest vibration at 56 cm⁻¹. That relaxation, and any run in PBEsol with phonons or Berry phases, count in this record's times, but not in its values.", "The remaining notes are on the crystal's structure and ground state.", "The magnetic order is undecided, since the lowest states are too close to rank with confidence.", "The gap depends on the order: in r²SCAN+U and on the same k-points, another state, with opposed spins and no net moment, has a gap that is 0.24 eV wider."]}, "run_times": {"this_property": ["r²SCAN+U finite-difference Γ-point phonons with their ground state (26 atoms, 36 k-points, spin-polarised): 13 min on 16 vCPUs (AMD EPYC).", "r²SCAN+U single point with Berry-phase polarisation, 40 runs (26 atoms, 60 k-points, spin-polarised): 82 s to 2.9 min each on 16 vCPUs, summing to 83 min.", "HSE06 single point (26 atoms, 12 k-points, spin-polarised): 30 s on 16 vCPUs (AMD EPYC).", "HSE06 DFPT permittivity and Born charges with their ground state (26 atoms, 12 k-points, spin-polarised): 8.1 min on 32 vCPUs (AMD EPYC).", "PBEsol+U single point (26 atoms, 36 k-points, spin-polarised): 15 s on 4 vCPUs (AMD EPYC).", "PBEsol+U single point (26 atoms, 126 k-points, spin-polarised): 12 s on 16 vCPUs (AMD EPYC).", "PBEsol+U relaxation (26 atoms, 36 k-points, spin-polarised, 6 steps): 12 s on 16 vCPUs (AMD EPYC).", "PBEsol+U single point with band energies, 2 runs (26 atoms, 126 k-points, spin-polarised): 19 s (bands at 21 k-points) and 34 s (bands at 92 k-points) on 16 vCPUs.", "PBEsol+U DFPT Γ-point phonons, permittivity and Born charges with their ground state (26 atoms, 36 k-points, 144-point k-mesh for the field's response in a reduced basis, spin-polarised): 22 min on 16 vCPUs (AMD EPYC).", "Together these used 36 vCPU-hours."]}}